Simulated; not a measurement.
{"step": "Ni(CH3NC(CH2)NCH3)* → Ni* + CH3NC(CH2)NCH3*", "face": "NiSi₂(111)", "about": "Part of a network of reactions for the thermal atomic layer deposition of NiSi2 on itself. The slab was cut from the crystal at rev-vdW-DF2's lattice (a = 5.437 Å), and is 10.9 Å thick, with its lowest 50% of atoms held and Si outermost. In rev-vdW-DF2 it had the lowest surface energy of 18 endings of 9 low-index faces that aren't polar, each in its smallest cell, at chemical potentials midway between those of the film's equilibria with its two neighbouring solids. In rev-vdW-DF2's tests of this slab with Cl, CO and an adatom, a finer k-mesh than the energies' moved an energy of adsorption by up to 0.02 eV (2.5%), a wider cell (where the site was the same) by 0.009 eV (1.1%), and more held layers by 0.01 eV (1.2%), where the percentages are of those energies' mean size.", "method": "Plane-wave PAW DFT in our DFT code. rev-vdW-DF2 made the structures and vibrations, from starts that learned potentials proposed, and r²SCAN+rVV10, optB88-vdW and RPBE are single points on those structures. optB88-vdW is close kin to rev-vdW-DF2, so their agreement shows little, and RPBE has no dispersion, so it binds large fragments too weakly. A star marks what is adsorbed. Each fragment is alone in its cell on a clean face, where a film that grows is crowded and rough. Energies are electronic, with no zero-point energy unless they say so. The slab is Ni36Si72, with its lowest 54 atoms held, in a cell of 1.15 nm² by 30 Å, with a dipole correction. Its k-mesh is 2×2 shifted for structures and 3×3 shifted for energies, which are extrapolated from a Gaussian smearing of 0.2 eV. Each energy had a search for lower electronic states. rev-vdW-DF2's also tested for a magnet, and the other methods have spin only where it found one. Wavenumbers are with the slab held still, so by the reduced mass the stretch of a bond to one of its atoms is too low, by up to about half where that atom is much the lighter. Reactants and products are each at their lowest found, and apart, from runs that aren't among those timed here. Atoms count as bonded within 1.22 times the sum of their covalent radii plus 0.1 Å, and hollows of different stacking aren't told apart.", "search": "The learned potential PET-MAD began 32 scans, and refined the lowest, which it also tried at 24 other places. Another learned potential climbed from 32 copies of the lowest tops. DFT tried 3 of the lowest paths, and a lower one may exist. Moves between sites and conformers are taken to be faster than the step. One calculator jumped between all these structures, which is the likely cause of any warning on its trajectory's energy.", "known_errors": ["Against 15 barriers of small molecules on Ru, Rh, Ir and NiAl, derived from measurements (three are those of functionals that match molecular beams, one of them RPBE), the mean absolute error was 0.41 eV (46% of the mean size) in rev-vdW-DF2, 0.50 (55%) in r²SCAN+rVV10, 0.35 (39%) in optB88-vdW and 0.16 (18%) in RPBE. On average rev-vdW-DF2 put the 7 from the gas 0.56 eV (77%) too low, the 5 splittings on the surface 0.29 eV (31%) too low and the 3 recombinations 0.28 eV (22%) too high. In rev-vdW-DF2, 29 differences between them of over 0.2 eV (0.87 on average) were 58% off, and 86% had the right sign. So rev-vdW-DF2 missed our pass mark (0.2 eV and 25%, with differences under 50% off and 85% right in sign). RPBE met it. Trends between faces are barely tested. No measured case had a halogen, a precursor or a large ligand, or was on Mo or a silicide.", "In all 26 whole reactions that were checked against tabulated enthalpies (of metal halides, carbonyls and RuO₄), all four methods put the way from the gaseous precursor to the film too far uphill, by a mean 1.6 to 1.9 eV a molecule (47% to 57% of the mean size). Their spread doesn't show this error, and how it's shared among the steps is unknown.", "A random 162 steps were searched again on PET-MAD alone, about three times as hard and from another seed. In rev-vdW-DF2 its top was over 0.1 eV lower (about 14% of a typical barrier) in 24, and that much higher in 11. Only 10 of the lower ones were converged saddles that lead to the products, and those were at most 0.5 eV lower.", "As a test of the program alone, VASP made r²SCAN+rVV10 single points on the same structures for 1099 steps of smaller fragments without spin. Its barriers differed from our DFT code's by a mean 0.004 eV (0.6% of their mean size), and by at most 0.03."], "outcome": "The top is a saddle that was converged on DFT's forces, with a negative curvature along its mode. DFT relaxations from its two sides gave the structures before and after it. Those could stop at 0.05 eV/Å, so either may be a shelf and no true minimum.", "top_above_the_reactants_eV": {"r²SCAN+rVV10": 0.92, "optB88-vdW": 0.83}, "reaction_energy_eV": {"rev-vdW-DF2": -0.32, "r²SCAN+rVV10": -0.39, "optB88-vdW": -0.31, "RPBE": -0.33, "range": "0.08 eV, 24% of their mean size (0.08 eV without RPBE)", "signs": "agree"}, "rates": {"about": "By transition-state theory, at kT/h over the highest in free energy of the top and the two sides, with no tunnelling, diffusion or count of equivalent paths. Where two fragments meet, a constant is per site, and is to be multiplied by both coverages. The adsorbate's atoms vibrate harmonically on a rigid slab, with imaginary modes and those under 50 cm⁻¹ raised to that, which understates the entropy of what is loosely bound.", "°C": [200, 300, 400], "forward": {"rev-vdW-DF2_zero_point_change_to_the_top_eV": -0.02, "rev-vdW-DF2_prefactor_over_the_top_at_300_°C_per_s": "3.6e+12", "log10_rate_constant_per_s": {"rev-vdW-DF2": [3.5, 5.1, 6.2], "r²SCAN+rVV10": [2.9, 4.6, 5.8], "optB88-vdW": [3.9, 5.4, 6.5], "RPBE": [3.4, 5.0, 6.2], "range": [1.0, 0.8, 0.7], "range_without_RPBE": [1.0, 0.8, 0.7]}}, "backward": {"rev-vdW-DF2_zero_point_change_to_the_top_eV": -0.01, "rev-vdW-DF2_prefactor_over_the_top_at_300_°C_per_s": "6.6e+12", "log10_rate_constant_per_s": {"rev-vdW-DF2": [0.2, 2.4, 4.0], "r²SCAN+rVV10": [-1.1, 1.4, 3.1], "optB88-vdW": [0.8, 2.9, 4.4], "RPBE": [0.1, 2.4, 3.9], "range": [1.9, 1.5, 1.3], "range_without_RPBE": [1.9, 1.5, 1.3]}}}, "in_rev-vdW-DF2": {"apart": {"Ni(CH3NC(CH2)NCH3)*": "Ni to 3 Ni and 4 Si; C to 1 Si; N to 1 Si", "Ni*": "Ni to 3 Ni and 4 Si", "CH3NC(CH2)NCH3*": "C to 1 Si; N to 1 Si (×2)"}, "along_the_path": {"before": {"eV_against_the_top_on_the_structures_mesh": -0.32, "parting_Ni1–N11_Å": 1.96, "bonded": "Ni to 1 Ni and 2 Si; C to 1 Si; N to 1 Si"}, "top": {"eV_against_the_top_on_the_structures_mesh": 0.0, "parting_Ni1–N11_Å": 2.09, "bonded": "Ni to 1 Ni and 3 Si; C to 1 Si; N to 1 Si"}, "after": {"eV_against_the_top_on_the_structures_mesh": -1.2, "parting_Ni1–N11_Å": 3.41, "bonded": "Ni to 3 Ni and 4 Si; C to 1 Si; N to 1 Si (×2)"}}, "at_the_top": {"bonds_to_the_slab_Å": {"Ni1–Si(s)": [2.19, 2.34, 2.72], "Ni1–Ni(s)": [2.53], "C2–Si(s)": [2.02], "N6–Si(s)": [1.8]}, "own_bonds_Å": {"C2–C5": 1.5, "C5–N6": 1.41, "N6–C7": 1.47, "Ni1–N11": 2.09, "C5–N11": 1.33, "N11–C12": 1.47}, "bader_charge_e": -1.24, "bader_charges_e": {"Ni1": 0.06, "C2": -0.52, "C5": 0.9, "N6": -1.38, "C7": 0.31, "N11": -1.08, "C12": 0.3}, "work_function_eV": {"clean": 4.74, "with_it": 4.02}, "d_band_centre_of_the_bonded_atoms_when_clean_eV": -2.67, "largest_move_of_a_slab_atom_Å": 0.25, "wavenumbers_cm-1": "69i 101 121 131 137 171 179 192 197 239 251 278 328 376 431 462 607 701 730 801 965 1020 1052 1071 1081 1086 1117 1150 1236 1351 1392 1395 1409 1423 1439 1444 1453 2859 2907 2965 2969 2970 3017 3026 3033", "structure_Å": "Ni1 0.00 0.00 1.11; C2 -4.15 0.67 1.99; H3 -4.96 0.04 2.40; H4 -4.08 1.60 2.56; C5 -2.85 -0.09 2.01; N6 -2.90 -1.46 1.72; C7 -2.02 -2.31 2.53; H8 -2.37 -3.35 2.43; H9 -2.10 -2.01 3.59; H10 -0.96 -2.26 2.24; N11 -1.67 0.45 2.28; C12 -1.62 1.76 2.95; H13 -2.04 2.57 2.34; H14 -2.18 1.72 3.90; H15 -0.58 2.01 3.18; Si(s) 0.81 0.19 -1.47; Ni(s) -1.17 -0.91 -0.94; Si(s) 0.71 -1.96 0.05; Si(s) -1.16 1.32 -0.20; Si(s) -4.82 1.19 0.16; Si(s) -3.10 -1.96 0.00"}}, "run_times": ["a search for a fragment's poses with the learned potential PET-MAD (123 atoms): 1,005 s on 16 vCPUs (AMD EPYC).", "a search for a step's saddles with the learned potential PET-MAD (123 atoms): 2,170 s on 16 vCPUs (AMD EPYC).", "rev-vdW-DF2 search for a saddle and its ends in our DFT code, with the learned potential PET-MAD choosing the steps (123 atoms): 1,185 s on 16 vCPUs (AMD EPYC).", "rev-vdW-DF2 relaxation of a slab in our DFT code (108 atoms): 33 s on 16 vCPUs (AMD EPYC).", "rev-vdW-DF2 single point on a slab in our DFT code, with a search for lower electronic states, 3 runs (108 to 123 atoms): 26 to 335 s each on 16 vCPUs (AMD EPYC).", "r²SCAN+rVV10 single point on a slab in our DFT code, with a search for lower electronic states, 2 runs (108 to 123 atoms): 154 to 181 s each on 16 vCPUs (AMD EPYC).", "optB88-vdW single point on a slab in our DFT code, with a search for lower electronic states, 2 runs (108 to 123 atoms): 47 to 160 s each on 16 vCPUs (AMD EPYC, Intel Xeon).", "RPBE single point on a slab in our DFT code, with a search for lower electronic states, 2 runs (108 to 123 atoms): 34 to 49 s each on 16 vCPUs (AMD EPYC).", "searches for saddles and their ends with a learned potential, and not DFT (123 atoms): 15 s on one shared H100.", "rev-vdW-DF2 force constants of an adsorbate by finite differences in our DFT code, 3 runs (123 atoms): 576 to 1,374 s each on 16 vCPUs (AMD EPYC, Intel Xeon)."]}